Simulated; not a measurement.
{"formula": "Ba2LaNbO6", "space_group": "C2/m", "property": "point defect", "of": {"defect": "Zr on La's site"}, "method": {"name": "DD-RSH-CAM supercell at one k-point, with the atoms held where r²SCAN left them after a search in PBEsol, and corrected for its size", "program": "VASP 6.6.1, with our DFT code for the band gap and the permittivities, and pydefect 0.10.1 for the correction", "known_error": "Seventeen donors' levels were 0.19 eV from measured ones on average, but the six deeper than 0.1 eV were 0.4 off and the worst 1.7."}, "notes": ["Charges from +2 to −1 were calculated, in a supercell of 60 atoms whose images lie 10.5 Å apart. There, at one mean-value k-point, away from Γ, VASP relaxed twelve defect structures with PBEsol, and then, with r²SCAN, the best at each charge that the defect held. A relaxation stops, often at its first step in the second functional, once it is predicted to gain under 4 meV more in the first or 8 meV in the second, and that gain is counted. One that runs out of steps may have up to 50 meV left. The size correction (after Kumagai and Oba) uses a static permittivity of 35 to 61 by axis.", "Only the nearest neighbours are listed, so longer bonds may be left out.", "The remaining notes are on the crystal's structure and ground state.", "In a wide-gap oxide of Ti, V, Nb, Ta, Mo or W, the gap in r²SCAN is typically 0 to 15% below the measured edge of absorption, by our tests."], "caution": "Some of these results are doubtful; see the notes after them.", "values": {"host_band_gap_eV": 5.74, "stable_charges": null, "transition_levels": [{"charges": "+2/+1", "above_valence_band_eV": 1.23, "below_conduction_band_eV": 4.51}, {"charges": "+1/0", "above_valence_band_eV": null, "below_conduction_band_eV": null}]}, "structure": {"cell": {"a": 10.529, "b": 6.092, "c": 6.171, "beta": 125.13}, "sites": [["Ba", "4i", 0.2478, 0, 0.7407], ["La", "2a", 0, 0, 0], ["Nb", "2d", 0, 0.5, 0.5], ["O", "4i", 0.2738, 0, 0.2012], ["O", "8j", 0.0402, 0.2687, 0.3152]], "relaxed_in": "r²SCAN", "starting_structure": "a measured one from the Crystallography Open Database"}, "ground_state": {"method": "r²SCAN", "program": "our DFT code", "energy_above_hull_meV_per_atom": 0, "magnetic_order": "none"}, "notes_on_the_results": {"notes": ["VASP then ran DD-RSH-CAM on three of the defect's structures and on the perfect cell, with the atoms held. Those are the states that were stable in r²SCAN or might become so, with any other spin that lay lowest in PBEsol but that neither of the two could hold, and the hybrid hasn't tested any other charge. The valence-band top is the perfect cell's highest level, moved by r²SCAN's step from its k-point to the true top, and the gap of 5.7 eV is DD-RSH-CAM's by our DFT code. DD-RSH-CAM's share of exact exchange falls from 100% at short range to 22% at long range, which is the inverse of the crystal's electronic permittivity, and is half way between at 0.3 Å. Where a band edge is made of d levels whose shell isn't full, DD-RSH-CAM's gap can be far too wide: by 1 to 3 eV in the monoxides from MnO to NiO (Liu et al., 2020, J. Phys.: Condens. Matter 32, 015502). In our tests it is 0.7 eV too wide in TiO₂, whose shell is empty, and in LiCoO₂, whose cobalt has no moment, it is 6.5 eV where HSE06 gives 4.2.", "The study in r²SCAN has these doubts. An electron traps itself beside it by 0.20 eV, and in the perfect crystal by 0.20 eV, so the defect hardly binds it, and the energy and levels at a charge of 0 aren't counted. The hybrid ran only on its structures, so a level beside a charge of 0 isn't settled here either.", "As the Fermi level rises through the gap, the defect's charge seems to go from +2 to +1, then 0. (+2/+1) lies 1.23 eV above the valence-band top and 4.51 eV below the conduction-band bottom. (+1/0) isn't settled, and came out 5.19 eV above the valence-band top and 0.55 eV below the conduction-band bottom. No negative state was found to be stable in the gap (but no starting structure put a second electron into the first one's distortion).", "Counting from the valence-band top, the study from r²SCAN's energies, in HSE06's gap of 4.6 eV, has (+2/+1) at 1.04 eV; (+1/0) at 4.38 eV. That puts (+2/+1) 3.54 eV and (+1/0) 0.21 eV below HSE06's conduction-band bottom. That study's energy at a charge of 0 isn't plain r²SCAN's, whose self-interaction tends to spread a carrier. The trapped electron's energy is taken from its orbital, as calculated in the same structure without that carrier. Not all of that study's levels are settled.", "At a charge of +1, it has 6 O at 2.12 to 2.15 Å, where La had 6 O at 2.39 Å. At a charge of 0, with one unpaired electron and 86% of the atoms' spin on one Nb, it has 6 O at 2.08 to 2.18 Å, where La had 6 O at 2.39 Å. At a charge of +2, with one unpaired electron and 57% of the atoms' spin on one O, it has 6 O at 2.10 to 2.15 Å, where La had 6 O at 2.39 Å.", "At a charge of +2, DD-RSH-CAM leaves a force of 3.9 eV/Å, net of any in the perfect cell, on an atom, so that state might gain up to some tenths of an eV by relaxing.", "Where Zr has a partly filled d or f shell, its levels are less sure, since its structures and spins come from semilocal functionals, and a hybrid too can misplace such a shell. At a charge of −1 the extra electrons spread widely from each of the search's usual starting structures that settled in PBEsol, whose conduction band lies too low. A DX centre isn't ruled out."]}, "run_times": {"this_property": ["Our DFT code, r²SCAN DFPT permittivity and Born charges with their ground state (10 atoms, 60 k-points, further k-points of its own for the field's response): 10 s on 16 vCPUs (AMD EPYC).", "Our DFT code, RPA@r²SCAN dielectric matrix at one q-point with its ground state (10 atoms, 4 k-points, 675 empty bands, 150 eV screening cutoff): 11 s on 16 vCPUs (AMD EPYC).", "Our DFT code, DD-RSH-CAM single point (10 atoms, 3×3×3 k-mesh): 16 s on 16 vCPUs (AMD EPYC).", "Our DFT code, DD-RSH-CAM's screened stand-in single point with band energies (10 atoms, 3×3×3 k-mesh, bands at 6 k-points): 63 s on 16 vCPUs (Intel Xeon).", "Our DFT code, r²SCAN single point (10 atoms, 60 k-points): 10 s on 4 vCPUs (Intel Xeon).", "Our DFT code, HSE06 single point with band energies (10 atoms, 3×3×3 k-mesh, bands at 6 k-points): 24 s on 16 vCPUs (AMD EPYC).", "Our DFT code, r²SCAN single point with band energies (10 atoms, 5×5×5 k-mesh, bands at 4 k-points): 19 s on 4 vCPUs (Intel Xeon).", "Our DFT code, r²SCAN DFPT Γ-point phonons, permittivity and Born charges with their ground state (10 atoms, 60 k-points, further k-points of its own for the field's response): 18 s on 16 vCPUs (AMD EPYC).", "pydefect, finite-size charge corrections, 21 runs: 2 to 3 s each on 4 vCPUs, summing to 43 s.", "Its runs, timed or not, include those on the perfect crystal, and the semilocal search for the defect's structures."]}}